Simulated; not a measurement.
{"formula": "LaRuGa4", "space_group": "Pmma", "property": "electric field gradients and quadrupole couplings", "method": {"name": "r²SCAN", "program": "dft", "known_error": "In our tests on 74 crystals, 83 quadrupole couplings of various elements lay typically 10% from the measured ones, and within 25% four times in five, though small ones can be far off."}, "notes": ["The gradients are for atoms at rest. Vzz is the tensor's principal value of largest size. A coupling is the size of eQVzz/h, for the isotope's tabulated quadrupole moment Q (Stone, IAEA, INDC(NDS)-0833, 2021). A site's number counts its element's sites in the structure's order."], "caution": "Some of these results are doubtful; see the notes after them.", "values": {"sites": {"La": {"Vzz_1e21_V_per_m2": 6.47, "asymmetry": 0.76, "isotope": "139La", "quadrupole_coupling_size_MHz": 32.2, "highest_NQR_line_MHz": 6.48}, "Ru": {"Vzz_1e21_V_per_m2": 0.92, "asymmetry": 0.86, "isotope": "101Ru", "quadrupole_coupling_size_MHz": 10.2, "highest_NQR_line_MHz": 2.75}, "Ga1": {"Vzz_1e21_V_per_m2": -18.2, "asymmetry": 0.07, "Vzz_axis": "towards a neighbouring Ru", "isotope": "69Ga", "quadrupole_coupling_size_MHz": 75.1, "highest_NQR_line_MHz": 37.6}, "Ga2": {"Vzz_1e21_V_per_m2": 8.74, "asymmetry": 0.33, "Vzz_axis": "along a", "isotope": "69Ga", "quadrupole_coupling_size_MHz": 36.1, "highest_NQR_line_MHz": 18.4}, "Ga3": {"Vzz_1e21_V_per_m2": 7.76, "asymmetry": 0.98, "isotope": "69Ga", "quadrupole_coupling_size_MHz": 32.1, "highest_NQR_line_MHz": 18.4}}}, "structure": {"cell": {"a": 7.712, "b": 4.173, "c": 7.083}, "sites": [["La", "2e", 0.25, 0, 0.371], ["Ru", "2e", 0.25, 0, 0.8051], ["Ga", "2a", 0, 0, 0], ["Ga", "2f", 0.25, 0.5, 0.0406], ["Ga", "4j", 0.0688, 0.5, 0.6903]], "relaxed_in": "r²SCAN", "starting_structure": "a calculated one from the Alexandria database"}, "ground_state": {"method": "r²SCAN", "program": "dft", "energy_above_hull_meV_per_atom": 48, "magnetic_order": "none"}, "notes_on_the_results": {"notes": ["By Löwdin's projections, Ga1's p orbital along the axis of Vzz holds 0.81 electrons, and the two across it 0.59 each on average; Ga2's p orbital along the axis of Vzz holds 0.57 electrons, and the two across it 0.73 each on average; Ga3's p orbital along the axis of Vzz holds 0.62 electrons, and the two across it 0.75 each on average. These counts move charge from anions to cations, so they compare only between sites with like neighbours, and to about 0.03 electron. In our tests such counts followed large changes of a gradient, but not always those of about 10%.", "At La and Ru, a coarser mesh of k-points may change the gradient by up to a quarter, or by 0.04 × 10²¹ V/m² where it is small.", "Where the asymmetry is near 1, Vzz's sign and axis say little."]}, "run_times": {"this_property": ["r²SCAN single point with electric field gradients, 2 runs (12 atoms): 11 s (400 k-points) and 18 s (792 k-points) on 16 vCPUs (AMD EPYC).", "r²SCAN single point (12 atoms, 400 k-points): 15 s on 16 vCPUs (AMD EPYC).", "Together these used 12 vCPU-minutes."]}}